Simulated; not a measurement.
{"formula": "Sc6MgIn", "space_group": "P4/mmm", "property": "surface energy and work function", "of": {"face": "(1 0 0)", "terminations": ["4 Sc, with Sc2MgIn at 2.27 Å beneath it as cut", "Sc2MgIn, with 4 Sc at 2.27 Å beneath it as cut"]}, "method": {"name": "r²SCAN on a slab", "program": "dft", "known_error": "In our r²SCAN tests on four faces of Fe and Ni, work functions were 0.25 to 1.0 eV too low, and Fe's mean surface energy matched measurement; other magnets' are untested."}, "notes": ["The slab was started in the crystal's magnetic order, and no other was tried at the face.", "The surface stress is rough: in our test on one face of a metal, it went from 0.8 to 1.9 N/m with the mesh and the thickness.", "The moments are sizes, for each element's outermost atoms, however deep those lie. Each is within a sphere whose radius is about 0.4 of its atom's shortest bond, so a change in that bond at the face changes the value by that alone.", "The slab's two sides differ, so its energy and stress are their means, and any pair of numbers is in the order of the terminations.", "The slab is bare and stoichiometric. A learned potential (PET-OMat) chose its cut and starting positions, from which r²SCAN relaxed it, with its middle held. A reconstruction may have been missed, and no other thickness was tried.", "The remaining notes are on the crystal's structure and ground state.", "r²SCAN can give a metal moments that are too large, or that the real one lacks, and can choose the wrong order."], "caution": "The crystal's structure or ground state is in some doubt; see the notes after the results.", "values": {"mean_surface_energy_J_per_m2": 1.15, "work_function_eV": [3.37, 3.24], "mean_tensile_surface_stress_averaged_over_directions_N_per_m": 1.0, "outer_atoms_move_out_from_slab_middle_A": [{"Sc": -0.08}, {"Sc": 0.02, "Mg": -0.06, "In": -0.2}], "moment_within_spheres_of_topmost_atoms_μB": [{"Sc": 0.61}, {"Sc": 0.01}], "their_moment_within_spheres_in_the_crystal_μB": [{"Sc": 0.45}, {"Sc": 0.44}]}, "structure": {"cell": {"a": 4.545, "c": 9.205}, "sites": [["Sc", "1a", 0, 0, 0], ["Sc", "1b", 0, 0, 0.5], ["Sc", "4i", 0, 0.5, 0.2554], ["Mg", "1c", 0.5, 0.5, 0], ["In", "1d", 0.5, 0.5, 0.5]], "relaxed_in": "r²SCAN", "starting_structure": "a calculated one from the Alexandria database", "slab": {"atoms": 24, "thickness_A": 13.6, "surface_cell": {"a": 4.55, "b": 9.21, "gamma": 90.0}}}, "ground_state": {"method": "r²SCAN", "program": "dft", "energy_above_hull_meV_per_atom": 40, "magnetic_order": "ferromagnetic", "kind_of_order_is_decided_in_this_method": false}, "notes_on_the_results": {"notes": ["The cut breaks 19.1 Sc–Sc (3.20 to 3.27 Å), 9.6 Sc–In (3.20 to 3.21 Å) and 9.6 Sc–Mg (3.21 to 3.27 Å) bonds per nm², for the two new faces together.", "The remaining notes are on the crystal's structure and ground state.", "The magnetic order is undecided, since the lowest states are too close to rank with confidence."]}, "run_times": {"this_property": ["The learned potential PET-OMat, first guess at the structure, which DFT may not use (8 atoms): 10 s on 4 vCPUs (Intel Xeon).", "The learned potential PET-OMat, screening and relaxations of candidate slabs, 3 runs (at most 96 atoms): from 31 s (1 face) to 1.8 min (13 faces) on 16 vCPUs (Intel Xeon), summing to 3.1 min.", "r²SCAN relaxation in a fixed cell, 6 runs (spin-polarised, cell with vacuum): from 31 s (16 atoms, 64 k-points, 5 steps) to 8.2 min (48 atoms, 16 k-points, 5 steps) on 16 vCPUs (AMD EPYC), summing to 18 min.", "r²SCAN single point, 11 runs (spin-polarised): from 16 s (8 atoms, 1,152 k-points) to 5.6 min (48 atoms, 36 k-points, cell with vacuum) on 16 vCPUs (AMD EPYC), summing to 20 min.", "Together these used 11 vCPU-hours.", "These runs were for 6 cuts of its faces together."]}}